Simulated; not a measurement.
{"formula": "Lu3Y5O12", "space_group": "P1", "property": "band gap under pressure", "method": {"name": "r²SCAN, from cells of slightly less and more volume with the shape and atoms relaxed, at 0 K", "program": "dft", "known_error": "In our tests of r²SCAN on nine mostly stiff crystals without moments, the gap's dE/d ln V was on average 1.0 eV from the measured one and its dE/dP 7 meV per GPa, though a soft crystal's error per GPa can be many times that."}, "notes": ["The remaining notes are on the crystal's structure and ground state.", "The gap in r²SCAN is typically 20 to 30% too narrow, by our tests."], "values": {"gap_slope_with_pressure_meV_per_GPa": 19.1, "gap_slope_with_log_volume_eV": -2.95, "least_direct_gap_slope_with_log_volume_eV": -2.98, "hydrostatic_bulk_modulus_GPa": 155}, "structure": {"cell": {"a": 9.106, "b": 9.097, "c": 9.114, "alpha": 109.45, "beta": 109.54, "gamma": 109.42}, "sites": [["Lu", "1a", 0, 0, 0], ["Lu", "1a", 0.0335, 0.8156, 0.2806], ["Lu", "1a", 0.2481, 0.7827, 0.9656], ["Lu", "1a", 0.314, 0.2822, 0.5297], ["Lu", "1a", 0.533, 0.7504, 0.7176], ["Lu", "1a", 0.8152, 0.2813, 0.0314], ["Y", "1a", 0.0323, 0.315, 0.782], ["Y", "1a", 0.0653, 0.564, 0.4988], ["Y", "1a", 0.2815, 0.5325, 0.2494], ["Y", "1a", 0.2835, 0.0317, 0.7475], ["Y", "1a", 0.5009, 0.5013, 0.9977], ["Y", "1a", 0.5302, 0.2482, 0.2148], ["Y", "1a", 0.5627, 0.0638, 0.4984], ["Y", "1a", 0.7519, 0.7831, 0.4685], ["Y", "1a", 0.7823, 0.5343, 0.7528], ["Y", "1a", 0.7819, 0.0306, 0.2456], ["O", "1a", 0.0103, 0.5241, 0.7083], ["O", "1a", 0.0131, 0.7931, 0.5188], ["O", "1a", 0.026, 0.7645, 0.0243], ["O", "1a", 0.0384, 0.5629, 0.2333], ["O", "1a", 0.0533, 0.2588, 0.0108], ["O", "1a", 0.0565, 0.0769, 0.2795], ["O", "1a", 0.2403, 0.2614, 0.7339], ["O", "1a", 0.2458, 0.0407, 0.9849], ["O", "1a", 0.2727, 0.4885, 0.4783], ["O", "1a", 0.2932, 0.5785, 0.0209], ["O", "1a", 0.3095, 0.0199, 0.5048], ["O", "1a", 0.3288, 0.8035, 0.7645], ["O", "1a", 0.5073, 0.9856, 0.2133], ["O", "1a", 0.5105, 0.8033, 0.4935], ["O", "1a", 0.5218, 0.5017, 0.2592], ["O", "1a", 0.5402, 0.3045, 0.4786], ["O", "1a", 0.5511, 0.5452, 0.7886], ["O", "1a", 0.5562, 0.2713, 0.9763], ["O", "1a", 0.7394, 0.0008, 0.9742], ["O", "1a", 0.7563, 0.7614, 0.2058], ["O", "1a", 0.7706, 0.2926, 0.7839], ["O", "1a", 0.7958, 0.7757, 0.7222], ["O", "1a", 0.8136, 0.3018, 0.2888], ["O", "1a", 0.8238, 0.0638, 0.518]], "relaxed_in": "r²SCAN", "starting_structure": "a guess, made by putting other elements into another crystal's structure, and relaxing or resizing it with learned potentials"}, "ground_state": {"method": "r²SCAN", "program": "dft", "energy_above_hull_meV_per_atom": 2, "band_gap_eV": 4.42, "magnetic_order": "none"}, "notes_on_the_results": {"notes": ["With 2% less and more volume (steps of 0.02 in ln V), and the shape and atoms relaxed, the pressure changes by +3.22 and −2.96 GPa, which is a bulk modulus of 155 GPa. Each 1% of volume changes a by 0.33%, b by 0.33% and c by 0.33%, and the angles too.", "The r²SCAN gap changes by +58 meV when squeezed and by −60 meV when stretched, so dE/d ln V is −2.95 eV and dE/dP is 19.1 meV per GPa.", "The least direct gap changes by +58 meV when squeezed and by −61 meV when stretched, so its dE/d ln V is −2.98 eV and its dE/dP is 19.3 meV per GPa."]}, "run_times": {"this_property": ["r²SCAN relaxation in a fixed cell, 9 runs (40 atoms, 4×4×4 k-mesh): from 85 s (3 steps) to 2.2 min (4 steps) on 16 vCPUs (AMD EPYC), summing to 16 min.", "r²SCAN single point with band energies, 3 runs (40 atoms, 3×3×3 k-mesh, bands at 53 k-points): 44 to 52 s each on 16 vCPUs (AMD EPYC), summing to 2.5 min.", "Together these used 4.9 vCPU-hours."]}}